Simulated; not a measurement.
{"series": "added HX (3.3 per nm², or 4/5 for each (1×1) cell of the unreconstructed face), on a rearranged form of hydroxylated α-Al₂O₃(1-102), with terminal OH and bridging OH", "what_changes": "the halogen X", "about": "These values are gathered from the members' own records, and the series may have further members that aren't given here. A pair of members is compared in the methods that have both. The methods disagree on it if two put it in opposite orders, each by more than any stated margin, and it's otherwise too close to tell if one is within that margin. Signs are counted likewise. A percentage is null where the mean size is within the margin. Agreement between methods doesn't show that they're right.", "quantities": [{"quantity": "the mean energy of HX(g) → HX(surface, split or whole), in eV", "methods_and_checks": ["r²SCAN+rVV10, on the lowest structures that a search on learned potentials and DFT's relaxations found. A mean or a change counts from the starting surface. RPBE, rev-vdW-DF2 and HSE06 are single points on the r²SCAN+rVV10 structures and lattice, and of those only rev-vdW-DF2 has dispersion. The cell keeps the untreated lattice, so a modified layer can be strained. Energies have no zero-point, thermal or spin–orbit terms, and none is a barrier. These values haven't been checked against measurements. The starting surface is a rearranged form, which a search with nothing added found below the surface as it was first made."], "members": [{"member": "F", "note": "The added atoms lie on the surface, and break none of its back bonds. Still whole: 0 of the 4 HF.", "r²SCAN+rVV10": -2.41, "RPBE": -1.72, "rev-vdW-DF2": -2.17, "HSE06": -2.1}, {"member": "Cl", "note": "The added atoms lie on the surface, and break none of its back bonds. Still whole: 0 of the 4 HCl.", "r²SCAN+rVV10": -2.07, "RPBE": -1.24, "rev-vdW-DF2": -1.84, "HSE06": -1.73}], "agreement": {"margin": 0.03, "all methods": {"on_each_member's_sign": {"agree": 2, "disagree": 0}, "on_each_pair's_order": {"agree": 1, "disagree": 0}}, "RPBE against r²SCAN+rVV10": {"on_each_member's_sign": {"agree": 2, "disagree": 0}, "on_each_pair's_order": {"agree": 1, "disagree": 0}, "mean_difference": 0.76, "mean_absolute_difference_as_percent_of_the_mean_size": 33.9, "mean_absolute_difference_in_changes_between_members_as_percent_of_their_mean_size": 41.2}, "rev-vdW-DF2 against r²SCAN+rVV10": {"on_each_member's_sign": {"agree": 2, "disagree": 0}, "on_each_pair's_order": {"agree": 1, "disagree": 0}, "mean_difference": 0.235, "mean_absolute_difference_as_percent_of_the_mean_size": 10.5, "mean_absolute_difference_in_changes_between_members_as_percent_of_their_mean_size": 2.9}, "HSE06 against r²SCAN+rVV10": {"on_each_member's_sign": {"agree": 2, "disagree": 0}, "on_each_pair's_order": {"agree": 1, "disagree": 0}, "mean_difference": 0.325, "mean_absolute_difference_as_percent_of_the_mean_size": 14.5, "mean_absolute_difference_in_changes_between_members_as_percent_of_their_mean_size": 8.8}}}, {"quantity": "the rise of the vacuum level over the slab's inside, in eV", "methods_and_checks": ["r²SCAN+rVV10, on the lowest structures that a search on learned potentials and DFT's relaxations found. A mean or a change counts from the starting surface. RPBE, rev-vdW-DF2 and HSE06 are single points on the r²SCAN+rVV10 structures and lattice, and of those only rev-vdW-DF2 has dispersion. The cell keeps the untreated lattice, so a modified layer can be strained. Energies have no zero-point, thermal or spin–orbit terms, and none is a barrier. These values haven't been checked against measurements. The starting surface is a rearranged form, which a search with nothing added found below the surface as it was first made."], "members": [{"member": "F", "r²SCAN+rVV10": 0.71, "RPBE": 0.7, "rev-vdW-DF2": 0.66, "HSE06": 0.76}, {"member": "Cl", "r²SCAN+rVV10": 1.23, "RPBE": 1.22, "rev-vdW-DF2": 1.15, "HSE06": 1.28}], "agreement": {"margin": 0.03, "all methods": {"on_each_member's_sign": {"agree": 2, "disagree": 0}, "on_each_pair's_order": {"agree": 1, "disagree": 0}}, "RPBE against r²SCAN+rVV10": {"on_each_member's_sign": {"agree": 2, "disagree": 0}, "on_each_pair's_order": {"agree": 1, "disagree": 0}, "mean_difference": -0.01, "mean_absolute_difference_as_percent_of_the_mean_size": 1.0, "mean_absolute_difference_in_changes_between_members_as_percent_of_their_mean_size": 0.0}, "rev-vdW-DF2 against r²SCAN+rVV10": {"on_each_member's_sign": {"agree": 2, "disagree": 0}, "on_each_pair's_order": {"agree": 1, "disagree": 0}, "mean_difference": -0.065, "mean_absolute_difference_as_percent_of_the_mean_size": 6.7, "mean_absolute_difference_in_changes_between_members_as_percent_of_their_mean_size": 5.8}, "HSE06 against r²SCAN+rVV10": {"on_each_member's_sign": {"agree": 2, "disagree": 0}, "on_each_pair's_order": {"agree": 1, "disagree": 0}, "mean_difference": 0.05, "mean_absolute_difference_as_percent_of_the_mean_size": 5.2, "mean_absolute_difference_in_changes_between_members_as_percent_of_their_mean_size": 0.0}}}, {"quantity": "the energy to take off AlX₃(g), in eV", "methods_and_checks": ["r²SCAN+rVV10. Each value is one local removal from the lowest structure that a search found, with ligands from within 5 Å. What stays behind was only relaxed, so a value is an upper bound, and can jump by several eV between members with the atom that was within reach and how well its hole heals. All the methods share those structures, so their agreement doesn't make such a jump a trend in etching. None has been checked against a measurement. RPBE, rev-vdW-DF2 and HSE06 are single points on the r²SCAN+rVV10 structures and lattice, and of those only rev-vdW-DF2 has dispersion. The cell keeps the untreated lattice, so a modified layer can be strained. Energies have no zero-point, thermal or spin–orbit terms, and none is a barrier."], "members": [{"member": "F", "note": "Bonds cut: 5 Al–O and 2 Al–F. It had 1 of its 3 ligands, and took 2 from other atoms.", "r²SCAN+rVV10": 6.23, "RPBE": 4.2, "rev-vdW-DF2": 5.55, "HSE06": 5.38}, {"member": "Cl", "note": "Bonds cut: 5 Al–O and 2 Al–Cl. It had 1 of its 3 ligands, and took 2 from other atoms.", "r²SCAN+rVV10": 5.49, "RPBE": 3.04, "rev-vdW-DF2": 4.99, "HSE06": 4.37}], "agreement": {"margin": 0.03, "all methods": {"on_each_member's_sign": {"agree": 2, "disagree": 0}, "on_each_pair's_order": {"agree": 1, "disagree": 0}}, "RPBE against r²SCAN+rVV10": {"on_each_member's_sign": {"agree": 2, "disagree": 0}, "on_each_pair's_order": {"agree": 1, "disagree": 0}, "mean_difference": -2.24, "mean_absolute_difference_as_percent_of_the_mean_size": 38.2, "mean_absolute_difference_in_changes_between_members_as_percent_of_their_mean_size": 56.8}, "rev-vdW-DF2 against r²SCAN+rVV10": {"on_each_member's_sign": {"agree": 2, "disagree": 0}, "on_each_pair's_order": {"agree": 1, "disagree": 0}, "mean_difference": -0.59, "mean_absolute_difference_as_percent_of_the_mean_size": 10.1, "mean_absolute_difference_in_changes_between_members_as_percent_of_their_mean_size": 24.3}, "HSE06 against r²SCAN+rVV10": {"on_each_member's_sign": {"agree": 2, "disagree": 0}, "on_each_pair's_order": {"agree": 1, "disagree": 0}, "mean_difference": -0.985, "mean_absolute_difference_as_percent_of_the_mean_size": 16.8, "mean_absolute_difference_in_changes_between_members_as_percent_of_their_mean_size": 36.5}}}, {"quantity": "the energy to take off H₂O(g), in eV", "methods_and_checks": ["r²SCAN+rVV10. Each value is one local removal from the lowest structure that a search found, with ligands from within 5 Å. What stays behind was only relaxed, so a value is an upper bound, and can jump by several eV between members with the atom that was within reach and how well its hole heals. All the methods share those structures, so their agreement doesn't make such a jump a trend in etching. None has been checked against a measurement. RPBE, rev-vdW-DF2 and HSE06 are single points on the r²SCAN+rVV10 structures and lattice, and of those only rev-vdW-DF2 has dispersion. The cell keeps the untreated lattice, so a modified layer can be strained. Energies have no zero-point, thermal or spin–orbit terms, and none is a barrier."], "members": [{"member": "F", "note": "Bonds cut: 1 Al–O and 1 O–H. It had 1 of its 2 ligands, and took 1 from other atoms. With the rest in its lowest known form it would be 1.84 eV in r²SCAN+rVV10.", "r²SCAN+rVV10": 2.13, "RPBE": 1.22, "rev-vdW-DF2": 1.9, "HSE06": 1.75}, {"member": "Cl", "note": "Bonds cut: 1 Al–O. It had 2 of its 2 ligands already. With the rest in its lowest known form it would be 1.85 eV in r²SCAN+rVV10.", "r²SCAN+rVV10": 2.01, "RPBE": 1.09, "rev-vdW-DF2": 1.76, "HSE06": 1.67}], "agreement": {"margin": 0.03, "all methods": {"on_each_member's_sign": {"agree": 2, "disagree": 0}, "on_each_pair's_order": {"agree": 1, "disagree": 0}}, "RPBE against r²SCAN+rVV10": {"on_each_member's_sign": {"agree": 2, "disagree": 0}, "on_each_pair's_order": {"agree": 1, "disagree": 0}, "mean_difference": -0.915, "mean_absolute_difference_as_percent_of_the_mean_size": 44.2, "mean_absolute_difference_in_changes_between_members_as_percent_of_their_mean_size": 8.3}, "rev-vdW-DF2 against r²SCAN+rVV10": {"on_each_member's_sign": {"agree": 2, "disagree": 0}, "on_each_pair's_order": {"agree": 1, "disagree": 0}, "mean_difference": -0.24, "mean_absolute_difference_as_percent_of_the_mean_size": 11.6, "mean_absolute_difference_in_changes_between_members_as_percent_of_their_mean_size": 16.7}, "HSE06 against r²SCAN+rVV10": {"on_each_member's_sign": {"agree": 2, "disagree": 0}, "on_each_pair's_order": {"agree": 1, "disagree": 0}, "mean_difference": -0.36, "mean_absolute_difference_as_percent_of_the_mean_size": 17.4, "mean_absolute_difference_in_changes_between_members_as_percent_of_their_mean_size": 33.3}}}]}